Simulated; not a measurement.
{"formula": "Zr2Mo3Si4", "space_group": "P2_1/c", "property": "optical response and colour of a metal", "method": {"name": "r²SCAN", "program": "dft", "known_error": "In our tests on 21 metals, its reflectance near 633 nm missed the measured one by 4 percentage points in the median, but by 19 to 28 in copper, TiN and AuAl₂, and in an earlier test by 38 in VN."}, "notes": ["The spectrum is that of independent particles, without local fields or spin–orbit coupling. The free electrons' damping isn't calculated, but taken as 0.1 eV. The transitions between bands are smeared by 0.1 eV, and their lifetimes, which would smooth peaks and dips, are left out.", "A reflectance is a flat surface's at normal incidence, and the colour is that of its mirror reflection in daylight. They and ε are means over polarisations. The film is free-standing and has that mean ε, and the sunlight is AM1.5G. The sphere is far smaller than the wavelength, and a value for a range is a mean over photon energy.", "The lowest plasmon is taken as the first energy at which ε₁ rises through zero with an ε₂ under 2, or under 5 if that zero is sharp. The strongest peak of energy loss can lie far higher. Over 8 eV ε₁ often grazes zero, so the plasmon can be many eV wide, and another zero could have counted. Its energy hasn't been tested against measurement."], "caution": "The crystal's structure or ground state is in some doubt; see the notes after the results.", "structure": {"cell": {"a": 6.7, "b": 6.739, "c": 6.594, "beta": 109.19}, "sites": [["Zr", "4e", 0.3063, 0.1699, 0.4351], ["Mo", "2a", 0, 0, 0], ["Mo", "4e", 0.2563, 0.6636, 0.2503], ["Si", "4e", 0.0021, 0.6307, 0.8702], ["Si", "4e", 0.4162, 0.5428, 0.6381]], "relaxed_in": "r²SCAN", "starting_structure": "a calculated one from the Alexandria database"}, "values": {"unscreened_plasma_energy_of_free_electrons_eV": 2.88, "least_unscreened_plasma_energy_over_polarisations_eV": 2.73, "polarisation_of_plasmon_and_onset": "none, as they are those of the mean ε", "lowest_plasmon_eV": 20.06, "interband_onset_eV": null, "reflectance_percent": {"450 nm": 45, "550 nm": 49, "633 nm": 54, "650 nm": 55}, "permittivity_at_633_nm": {"ε1": -0.93, "ε2": 20}, "interband_ε2": {"0.5 eV": 87, "0.75 eV": 53, "1 eV": 40, "1.25 eV": 30, "1.5 eV": 27, "2 eV": 19, "3 eV": 14, "5 eV": 11}, "plasmonic_quality_−ε1/ε2_at_633_nm": 0.05, "colour_CIELAB": {"L*": 76, "a*": 2, "b*": 5, "C*": 5}, "sunlight_absorbed_by_an_opaque_piece_percent": 43, "daylight_through_a_10_nm_film_percent": 26, "width_of_hyperbolic_range_eV": 0.0, "absorption_of_a_small_sphere_in_water_um2_per_um3": {"400 to 700 nm": 15, "700 to 1350 nm": 5.0}, "mean_interband_ε2_from_800_to_2500_nm": 43}, "ground_state": {"method": "r²SCAN", "program": "dft", "energy_above_hull_meV_per_atom": 9, "magnetic_order": "none"}, "notes_on_the_results": {"notes": ["The free electrons' plasma energy is 2.88 eV (3.0 at 16° from c, 2.9 along b and 2.7 at 35° from a). The mean ε₁ first rises through zero at 2.09 eV, but with an ε₂ of 17 that is too damped to count as a plasmon. The lowest zero that is sharp, or has little loss, is the plasmon at 20.06 eV.", "The mean ε₂ of the transitions between bands is already over 1 at 0.3 eV, the lowest energy that is looked at, so no onset is given. A clear window, in which it stays under 1 just above the plasmon, is looked for only where the plasmon lies under 5 eV.", "At 633 nm, by axis, ε is −4.5 + 18i along b, −0.78 + 23i at 50° from a and 2.5 + 17i at 31° from c. Depending on the polarisation, the reflectance runs from 49 to 58%, a contrast of 9 points.", "The absorption of a small sphere of it in water has no strong, clear peak between 0.5 and 5 eV, but rises to 43 μm² per μm³ by 5 eV. The sphere's plasmon needs ε₁ near −3.5 and a small ε₂.", "From 6.34 eV to 7.59 eV, ε₁ is negative for one polarisation and positive for another, and that is the widest of several such stretches. But to count as hyperbolic it has to be larger in size than ε₂ in both, and no such range is 0.05 eV wide. Within that stretch it comes nearest at 7.15 eV, where ε is −1.4 + 8.9i perpendicular to the bc plane and 1.6 + 11i along c.", "The remaining notes are on the crystal's structure and ground state.", "The crystal lies 9 meV per atom above another structure of this formula, one built by analogy with a form of Lu₂Mo₃Si₄, in space group Pnma."]}, "run_times": {"this_property": ["r²SCAN single point with independent-particle optics (18 atoms, 240 k-points, 120-point k-mesh for the optics, 219 bands, k·p interpolation between the k-points): 63 s on 16 vCPUs (AMD EPYC)."]}}